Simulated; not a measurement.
{"formula": "Sc2MgC", "space_group": "R-3m", "property": "magnetic ground state among collinear orders", "method": {"name": "r²SCAN", "program": "dft", "known_error": "On metals with no moment on V to Ni or in an f shell in our tests, it told rightly whether a magnet has a net moment or is an antiferromagnet in 4 of 7, gave moments to 7 of 18 that have no magnetic order, and made weak magnets' moments several times too large. Its competing phases and elements may have used any of our builds. Put on one zero, their energies agreed within 0.13 meV per atom in nine of ten, but about one magnetic run in fifty ended in another state."}, "notes": ["The moments are spins alone, and a site's is that within a sphere whose radius is about 0.4 of its atom's shortest bond."], "caution": "Some of these results are doubtful; see the notes after them.", "values": {"magnetic_order": "antiferromagnetic", "kind_of_order_is_decided_in_this_method": true, "net_moment_μB_per_formula_unit": 0.0, "site_moments_μB": {"Sc": [0.1, -0.1]}, "list_of_orders": [{"order": "the ground state's order", "energy_meV_per_magnetic_atom": -21}, {"order": "parallel spins", "energy_meV_per_magnetic_atom": -6.9}, {"order": "no moments", "energy_meV_per_magnetic_atom": 0}]}, "structure": {"cell": {"a": 3.317, "c": 24.285}, "sites": [["Sc", "6c", 0, 0, 0.2171], ["Mg", "3a", 0, 0, 0], ["C", "3b", 0, 0, 0.5]], "relaxed_in": "r²SCAN", "starting_structure": "a calculated one from the Alexandria database"}, "ground_state": {"method": "r²SCAN", "program": "dft", "energy_above_hull_meV_per_atom": 0}, "notes_on_the_results": {"notes": ["By their coarse meshes of k-points, the list's energies can be several meV off.", "Spins are parallel out to 5.75 Å, and opposed in all of the Sc–Sc pairs at 5.96 Å and in none at 6.63 Å. The spins form (001) layers 2.5 to 5.6 Å apart, two up and two down. Only some starts reach its moments, and DFT often gives such a metal moments that the real one lacks, so this one's may not be real.", "This is the lowest state found from eight collinear starts. The list's distances and energies, per Sc, are from rougher runs with fewer k-points, on the structure relaxed from parallel spins. With the two compared states relaxed and with the full k-points, this state lies 13.2 meV per Sc below parallel spins. The list leaves out further states, from −10.9 up."]}}